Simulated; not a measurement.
{"formula": "YAgSe2", "space_group": "P2_12_12_1", "property": "point defect", "of": {"defect": "As on Se's site", "site": ["Se", "4a", 0.2305, 0.5905, 0.7262]}, "method": {"name": "HSE06 supercell at one k-point, with the atoms held where r²SCAN left them after a search in PBEsol, and corrected for its size", "program": "VASP 6.6.1, with our DFT code for the band gap and the permittivities, and pydefect 0.10.1 for the correction"}, "notes": ["Each charge's spin was chosen at a k-point that splits degenerate levels, and in PBEsol unless another came close there, so a higher one may be the true one. Only the nearest neighbours are listed, so longer bonds may be left out.", "The remaining notes are on the crystal's structure and ground state.", "A real form can lie above another if it is made at high pressure or temperature. DFT can also misrank two forms, as r²SCAN puts rutile above anatase, and hcp Co above bcc.", "r²SCAN puts Cu's and Ag's filled d levels too high, so such a compound's gap is typically 0.6 to 1.1 eV too narrow, and can close."], "caution": "Some of these results are doubtful; see the notes after them.", "values": {"host_band_gap_eV": 2.06, "stable_charges": null, "transition_levels": [{"charges": "+1/-1", "above_valence_band_eV": null, "below_conduction_band_eV": null}]}, "structure": {"cell": {"a": 4.243, "b": 6.821, "c": 13.787}, "sites": [["Ag", "4a", 0.005, 0.2051, 0.3743], ["Y", "4a", 0.2302, 0.7055, 0.3725], ["Se", "4a", 0.2305, 0.5905, 0.7262], ["Se", "4a", 0.2349, 0.991, 0.5258]], "relaxed_in": "r²SCAN", "starting_structure": "a calculated one from the Materials Project"}, "ground_state": {"method": "r²SCAN", "program": "our DFT code", "energy_above_hull_meV_per_atom": 10, "magnetic_order": "none"}, "notes_on_the_results": {"notes": ["Charges from +3 to −1 were calculated, in a supercell of 64 atoms whose images lie 10.9 Å apart. There, at one mean-value k-point, away from Γ, VASP relaxed 18 defect structures with PBEsol, and then, with r²SCAN, the best at each charge that the defect held. A relaxation stops, often at its first step in the second functional, once it is predicted to gain under 4 meV more in the first or 8 meV in the second, and that gain is counted. One that runs out of steps may have up to 50 meV left. The size correction (after Kumagai and Oba) uses a static permittivity of 14.6 to 17.3 by axis. Of two sites it is on the one that is lowest at a charge of −1, by 0.04 eV in PBEsol. Its other charges were started only there, and on another site its levels may differ.", "VASP then ran HSE06 on three of the defect's structures and on the perfect cell, with the atoms held. Those are the states that were stable in r²SCAN or might become so, and the hybrid hasn't tested any other charge. The valence-band top is the perfect cell's highest level, moved by r²SCAN's step from its k-point to the true top, and the gap of 2.1 eV is HSE06's by our DFT code.", "The study in r²SCAN has these doubts. At a charge of +1, but for the move of the valence-band top to HSE06's, holes are bound hardly more deeply than in the perfect crystal, if at all, and may lie on the host. So that charge isn't counted. Whether a charge more positive than 0 is stable isn't known, since that turns on an energy that this method can't give. The hybrid ran only on its structures, so a level beside a charge of +1 isn't settled here either.", "As the Fermi level rises through the gap, the defect's charge seems to go from +1 to −1. (+1/−1) isn't settled: at a charge of 0, the search for a trapped hole found only one that has at most a quarter of its orbital on any one atom, and whose depth this method can't give. Such a carrier can still be a small polaron that one atom shares with its neighbours. By r²SCAN or r²SCAN+rVV10, with the self-interaction taken out, most that we examined had over two thirds of their orbital on seven atoms. Whatever that state's energy, the charges +1 and −1 cross 0.16 eV above the valence-band top and 1.89 eV below the conduction-band bottom, so the acceptor level is at least that deep. The charge of +1 may not be stable at all, since the state at a charge of 0 may lie lower.", "Counting from the valence-band top, the study from r²SCAN's energies, in the same gap, has (+1/−1) unsettled at 0.27 eV. Not all of that study's levels are settled.", "At a charge of −1, it has 2 Ag at 2.60 Å and 3 Y at 2.78 to 2.86 Å, where Se had 2 Ag at 2.71 Å and 3 Y at 2.87 Å. At a charge of +1, with two unpaired electrons and 30% of the atoms' spin on one As, it has 2 Ag at 2.60 Å and 3 Y at 2.88 to 2.99 Å, where Se had 2 Ag at 2.71 Å and 3 Y at 2.87 Å.", "The remaining notes are on the crystal's structure and ground state.", "The crystal lies 10 meV per atom above another structure of this formula, one built by analogy with a form of YAgTe₂, in space group P-42_1m."], "on_the_method": {"known_error": "Only two deep acceptors' levels were checked, which were 0.06 and 0.13 eV deeper than measured."}}, "run_times": {"this_property": ["Our DFT code, r²SCAN single point (16 atoms, 24 k-points): 18 s on 4 vCPUs (AMD EPYC).", "Our DFT code, HSE06 single point with band energies (16 atoms, 24 k-points, bands at 2 k-points): 3.4 min on 16 vCPUs (AMD EPYC).", "Our DFT code, r²SCAN single point with band energies (16 atoms, 64 k-points, bands at 4 k-points): 32 s on 4 vCPUs (AMD EPYC).", "Our DFT code, r²SCAN DFPT Γ-point phonons, permittivity and Born charges with their ground state (16 atoms, 48 k-points, further k-points of its own for the field's response): 3.0 min on 16 vCPUs (AMD EPYC).", "pydefect, finite-size charge corrections, 27 runs: 2 to 4 s each on 4 vCPUs (AMD EPYC), summing to 67 s.", "Its runs, timed or not, include those on the perfect crystal, and the semilocal search for the defect's structures."]}}